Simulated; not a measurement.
{"formula": "Hf2FeCoPt2Al2", "space_group": "P-4m2", "property": "electric field gradients and quadrupole couplings", "method": {"name": "r²SCAN", "program": "dft", "known_error": "These runs use the DFT code's usual PAW data, as the ground state did."}, "notes": ["The gradients are for atoms at rest. Vzz is the tensor's principal value of largest size. A coupling is the size of eQVzz/h, for the isotope's tabulated quadrupole moment Q (Stone, IAEA, INDC(NDS)-0833, 2021). A site's number counts its element's sites in the structure's order.", "Spin–orbit coupling is left out, which can move the gradients at and beside Hf and Pt. In our tests it moved some heavy elements' by next to nothing, and Bi's in Bi₂Se₃ by over half.", "The remaining notes are on the crystal's structure and ground state.", "r²SCAN puts the magnetic metals Cr, Fe and Co too low in energy beside many of their compounds, so one that has been made can seem unstable, most of all where that element is among its competing phases.", "r²SCAN can give a metal moments that are too large, or that the real one lacks, and can choose the wrong order."], "caution": "Some of these results are doubtful; see the notes after them.", "values": {"sites": {"Hf": {"Vzz_1e21_V_per_m2": -2.57, "asymmetry": 0.78, "isotope": "177Hf", "quadrupole_coupling_size_MHz": 209, "highest_NQR_line_MHz": 41.9}, "Fe": {"Vzz_1e21_V_per_m2": null}, "Co": {"Vzz_1e21_V_per_m2": -0.29, "asymmetry": 0.84, "isotope": "59Co", "quadrupole_coupling_size_MHz": 2.91, "highest_NQR_line_MHz": 0.576}, "Pt1": {"Vzz_1e21_V_per_m2": 2.14, "asymmetry": 0.32, "Vzz_axis": "along c"}, "Pt2": {"Vzz_1e21_V_per_m2": -3.22, "asymmetry": 0.01, "Vzz_axis": "along c"}, "Al": {"Vzz_1e21_V_per_m2": 0.22, "asymmetry": 0.83, "isotope": "27Al", "quadrupole_coupling_size_MHz": 0.793, "highest_NQR_line_MHz": 0.216}}}, "structure": {"cell": {"a": 4.425, "c": 6.257}, "sites": [["Hf", "2g", 0, 0.5, 0.2489], ["Fe", "1a", 0, 0, 0], ["Co", "1c", 0.5, 0.5, 0.5], ["Pt", "1b", 0.5, 0.5, 0], ["Pt", "1d", 0, 0, 0.5], ["Al", "2g", 0, 0.5, 0.7529]], "relaxed_in": "r²SCAN", "starting_structure": "a calculated one from the Open Quantum Materials Database"}, "ground_state": {"method": "r²SCAN", "program": "dft", "energy_above_hull_meV_per_atom": 95, "magnetic_order": "ferrimagnetic", "kind_of_order_is_decided_in_this_method": false}, "notes_on_the_results": {"notes": ["In 10²¹ V/m², Vzz comes out as +0.39 (asymmetry 0.12) at Fe. That isn't given as a value, since it changes much with the k-points.", "At Pt1, a coarser mesh of k-points changes the gradient by 11%.", "By Löwdin's projections in the DFT code, Pt1's d orbitals hold 8.87 electrons, and dxy + dx²−y² − (dxz + dyz)/2 − dz² is 0.00, with z along the axis of Vzz; Pt2's d orbitals hold 8.87 electrons, and dxy + dx²−y² − (dxz + dyz)/2 − dz² is 0.00, with z along the axis of Vzz. These counts move charge from anions to cations, so they compare only between sites with like neighbours, and to about 0.03 electron. A positive imbalance makes Vzz more positive, but uneven p orbitals, which aren't counted, often outweigh it.", "The gradient at Pt1 and Pt2 is what is left of large parts that cancel.", "At Hf, Co and Al, a coarser mesh of k-points may change the gradient by up to a quarter, or by 0.04 × 10²¹ V/m² where it is small.", "We haven't compared a gradient at Pt1 and Pt2 with measurement, so the known error doesn't cover it.", "The gradients are those of the magnetic state, whose order, uneven filling of the orbitals or slight distortion can give a site a gradient or an asymmetry that the structure's symmetry forbids. Where it makes a site's atoms differ, the largest is given. Vzz runs from −3.22 to −2.33 at Pt2 and from −0.08 to +0.39 at Fe. An NQR line leaves out the hyperfine field of that order, which would split it.", "Where the asymmetry is near 1, Vzz's sign and axis say little.", "The remaining notes are on the crystal's structure and ground state.", "The magnetic order is undecided, since the lowest states are too close to rank with confidence."]}, "run_times": {"this_property": ["r²SCAN single point with electric field gradients (32 atoms, 200 k-points, spin-polarised): 3.9 min on 16 vCPUs (Intel Xeon).", "r²SCAN single point with electric field gradients on a coarser k-mesh as a check (32 atoms, 120 k-points, spin-polarised): 6.8 min on 16 vCPUs (Intel Xeon).", "r²SCAN single point (32 atoms, 192 k-points, spin-polarised): 4.7 min on 16 vCPUs (AMD EPYC).", "Together these used 4.1 vCPU-hours."]}}